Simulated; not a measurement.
{"formula": "C4H12Cu3Mo2N2O10", "space_group": "P-1", "property": "altermagnetism and spin splitting", "method": {"name": "r²SCAN+U+rVV10 (U = 2.7 eV on Mo)", "program": "dft", "known_error": "Its classing of a given order agreed with a second analysis for all 137 antiferromagnets in our tests, so it is as sure as the calculated order and structure."}, "notes": ["The remaining notes are on the crystal's structure and ground state.", "r²SCAN binds monovalent Cu in oxides too weakly against divalent Cu and the metal, by about 0.1 eV for each Cu atom in our test against measurement. So it makes Cu₂O unstable against CuO and Cu, though the real one is stable.", "r²SCAN+U+rVV10 can choose the wrong magnetic order, or give one to a crystal that really has none."], "caution": "The crystal's structure or ground state is in some doubt; see the notes after the results.", "structure": {"cell": {"a": 5.643, "b": 5.658, "c": 9.355, "alpha": 95.13, "beta": 91.89, "gamma": 100.23}, "sites": [["N", "2i", 0.0943, 0.518, 0.6492], ["H", "2i", 0.0776, 0.824, 0.4379], ["H", "2i", 0.0923, 0.1934, 0.3231], ["H", "2i", 0.242, 0.2138, 0.5759], ["H", "2i", 0.2521, 0.637, 0.6386], ["H", "2i", 0.2904, 0.4033, 0.0953], ["H", "2i", 0.275, 0.4777, 0.3771], ["Cu", "1a", 0, 0, 0], ["Cu", "2i", 0.1253, 0.4631, 0.8569], ["Mo", "2i", 0.4692, 0.9451, 0.1843], ["C", "2i", 0.0906, 0.3002, 0.549], ["C", "2i", 0.1036, 0.3598, 0.3932], ["O", "2i", 0.1256, 0.3546, 0.0545], ["O", "2i", 0.141, 0.904, 0.168], ["O", "2i", 0.361, 0.8348, 0.9158], ["O", "2i", 0.427, 0.337, 0.8253], ["O", "2i", 0.4656, 0.929, 0.6412]], "relaxed_in": "r²SCAN+U+rVV10 (U = 2.7 eV on Mo)", "starting_structure": "a measured one from the Crystallography Open Database"}, "values": {"is_altermagnet": false, "largest_spin_moment_within_a_sphere_μB": 0.66}, "ground_state": {"method": "r²SCAN+U+rVV10", "program": "dft", "energy_above_hull_meV_per_atom": 199, "magnetic_order": "antiferromagnetic"}, "notes_on_the_results": {"notes": ["In the calculated order, spins are parallel out to 3.03 Å, and opposed in all of the Cu2–Cu2 pairs at 3.10 Å and in all of the Cu1–Cu2 pairs at 3.41 Å. An element's sites are numbered as they come in the structure. The real crystal's pattern can be another.", "It isn't an altermagnet, since a translation takes one spin's atoms to the other's, which makes the two spins' bands the same at every k-point. None of the orders that were searched is one.", "The remaining notes are on the crystal's structure and ground state.", "The crystal has moments on Cu, which has no U, and in our tests on such compounds the gap in r²SCAN+U+rVV10 was typically a third of HSE06's."]}}